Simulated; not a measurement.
{"formula": "Cs2Cd3Te4", "space_group": "Ibam", "property": "relaxed structure and ground state", "method": {"name": "r²SCANh", "program": "dft", "in_general": "The crystal is relaxed with density functional theory in a plane-wave PAW code, using r²SCANh, a hybrid of r²SCAN with a tenth of exact exchange, with spin. DFT starts from a learned potential's guess (PET-MAD or PET-OMat) where that lies near the starting structure, and from the starting structure too where the guess goes far. A few collinear magnetic orders are tried wherever a moment survives, and the relaxation keeps the starting symmetry unless such an order lowers it. All this is at 0 K, for perfectly ordered crystals, without zero-point energy, spin–orbit coupling, a Hubbard U or long-range dispersion forces. Here r²SCAN relaxes each crystal first and searches its magnetic orders. r²SCANh then relaxes it again on a coarser k-mesh, and its energy is corrected to the usual mesh by the change that r²SCAN shows between the two. That leaves an error of about 2 meV per atom in an insulator, and up to 20 in a metal. Where both functionals give a crystal no moments and a gap of over 0.15 eV, and r²SCAN shows that the coarser mesh displaces its structure, that is corrected in the same way.", "caveats": ["Spin–orbit coupling, which is left out, may narrow this gap. In our tests on 257 tellurides, pooled over methods from PBE and r²SCAN to hybrids and G₀W₀, it took 0.2 eV off the gap in the median, and up to 0.6."]}, "structure": {"cell": {"a": 6.813, "b": 13.266, "c": 15.678}, "sites": [["Cs", "8j", 0.2305, 0.3782, 0], ["Cd", "4a", 0, 0, 0.25], ["Cd", "8g", 0, 0.2732, 0.25], ["Te", "16k", 0.2234, 0.8684, 0.3569]], "relaxed_in": "r²SCANh", "starting_structure": "a measured one from the Crystallography Open Database", "before_relaxation": {"space_group": "Ibam", "cell": {"a": 6.667, "b": 13.01, "c": 15.39}, "sites": [["Cs", "8j", 0.2312, 0.378, 0], ["Cd", "4a", 0, 0, 0.25], ["Cd", "8g", 0, 0.2719, 0.25], ["Te", "16k", 0.2264, 0.8697, 0.3593]]}}, "values": {"volume_Å3_per_atom": 39.36, "density_g_per_cm3": 5.22, "formation_energy_eV_per_atom": -0.93, "band_gap_eV": 2.66, "least_direct_gap_eV": 2.66, "magnetic_order": "none"}, "measured": ["Measured at an unlisted temperature: a = 6.667 Å, b = 13.010 Å and c = 15.390 Å (Narducci and Ibers, Journal of Alloys and Compounds 306, 170, 2000; COD 1521662). The relaxed volume is 6.2% larger. In the measured cell, the relaxed fractional coordinates put every atom within 0.05 Å of its measured place."], "notes_on_the_results": {"notes": ["Relaxed Cs₂Cd₃Te₄: space group Ibam, 18 atoms in the primitive cell, 39.36 Å³ per atom, 5.22 g/cm³", "Neighbours: Cs has 8 Te at 3.97 to 4.12 Å [CsTe₈ cube]. Cd1 has 4 Te at 2.86 Å [CdTe₄ tetrahedron, angles 105 to 116°]. Cd2 has 4 Te (2 at 2.82 and 2 at 2.94 Å) and 2 Cd at 3.46 Å [CdTe₄ tetrahedron, angles 101 to 127°]. Te has 3 Cd (1 at 2.82, 1 at 2.86 and 1 at 2.94 Å) and 4 Cs at 3.97 to 4.12 Å.", "Formation energy: −0.930 eV per atom, from bcc Cs (space group Im-3m), hcp Cd (space group P6_3/mmc) and trigonal Te (space group P3_121).", "Magnetism: no moments.", "r²SCAN had relaxed the crystal to 39.45 Å³ per atom.", "Band gap (r²SCANh): 2.66 eV, direct, at Γ. Spin–orbit coupling, which is left out, may narrow this gap. In our tests on 257 tellurides, pooled over methods from PBE and r²SCAN to hybrids and G₀W₀, it took 0.2 eV off the gap in the median, and up to 0.6. On this structure r²SCAN's gap is 2.18 eV, and direct."]}, "run_times": {"this_calculation": ["r²SCAN single point, 2 runs (18 atoms): 28 s (16 k-points) and 1.8 min (24 k-points, spin-polarised) on 4 vCPUs (Intel Xeon).", "r²SCAN single point (18 atoms, 72 k-points): 10 s on 16 vCPUs (AMD EPYC).", "r²SCAN relaxation, 2 runs (18 atoms): 9 s (72 k-points, 2 steps) and 13 s (24 k-points, 5 steps) on 16 vCPUs (AMD EPYC).", "r²SCANh relaxation (18 atoms, 16 k-points, 4 steps): 3.9 min on 32 vCPUs (Intel Xeon).", "r²SCAN single point with band energies (18 atoms, 24 k-points, bands at 29 k-points): 23 s on 16 vCPUs (Intel Xeon).", "r²SCAN single point with band energies (18 atoms, 24 k-points, bands at 4 k-points): 33 s on 4 vCPUs (Intel Xeon).", "r²SCANh single point with band energies (18 atoms, 12 k-points, bands at 1 k-point): 29 s on 32 vCPUs (Intel Xeon).", "Together these used 2.8 vCPU-hours."]}}